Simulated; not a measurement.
{"material": "amorphous Si₆₆Y₃₄ oxide", "family": "silicate, aluminate and oxynitride glasses", "design": {"Al": 0, "Mg": 0, "Sr": 0, "La": 0, "Y": 34, "Sc": 0, "Ta": 0, "Ti": 0, "nitrogen": 0}, "nominal_atomic_percent": {"Si": 23.32, "Y": 12.01, "O": 64.66}, "method": "A learned potential (a NEP fitted to r²SCAN) cooled 16 melts of about 399 atoms from 3928 K at 7 K/ps in LAMMPS. Anions were kept from pairing in the melts, and any percentage of N in the name is of the anions. The densities and neighbours are the potential's, at 300 K, over the 16 that stayed amorphous. The mean coordination counts the anions around a cation, which lie within 2.1 Å of Si and 3 Å of Y. The neighbours are counted in the same way. The rest are means over small cells, which the potential quenched faster. r²SCAN in the DFT code relaxed the atoms without spin, in a cell whose volume the potential had set, and HSE06 was run on the result. A gap lies between a cell's highest filled and lowest empty levels at Γ, so tail and defect states count. The formation energy is from the elements' crystals and O₂ and N₂ molecules, with no correction. The quench is many orders of magnitude faster than any real melt's, and the glass has no hydrogen or pores, so a deposited film may be denser or lighter. This composition may crystallise or unmix when it is really melted.", "check_against_measurements": {"summary": "This method's density was compared with 56 measurements on bulk silicate, aluminate and oxynitride glasses, of which 23 were new after the potential's last refit. It was 4% low on average and 11% low at worst, in the only glass with Ta, and a change between two glasses was off by 3.7% (root mean square). Only one glass had Ti, and every one with nitrogen also had Mg, Sr, Sc, Y or La. The number density is the same quantity over the known mean mass, so it has the same errors. No deposited film was compared, and nor was any gap, formation energy or coordination number.", "properties": {"density": {"bar": "met", "least_change_taken_as_resolved": "8%"}, "number density": {"bar": "met", "least_change_taken_as_resolved": "8%"}}}, "density_g_per_cm3": {"mean": 3.258, "standard_error": 0.011}, "atoms_per_nm3": {"mean": 71.146, "standard_error": 0.245}, "mean_coordination": {"mean": 4.837, "standard_error": 0.008}, "formation_energy_ev_per_atom": {"mean": -3.203, "standard_error": 0.006}, "r2scan_gap_ev": {"mean": 4.682, "standard_error": 0.081}, "hse06_gap_ev": {"mean": 5.753, "standard_error": 0.089}, "each_glass_density_g_per_cm3": [3.313, 3.232, 3.258, 3.301, 3.209, 3.309, 3.246, 3.318, 3.251, 3.301, 3.264, 3.14, 3.228, 3.275, 3.248, 3.241], "neighbours": {"Si": {"O": {"number": 4.004, "distance_angstrom": 1.632}}, "Y": {"O": {"number": 6.452, "distance_angstrom": 2.367}}}, "small_cells": {"asked": 6, "relaxed": 6, "with_hse06": 6, "whose_relaxation_ended_early": 0, "with_crystalline_order": 0}, "run_times": ["a learned potential's quench at 7 K/ps in LAMMPS, 4 melts to a run, 4 runs (399 atoms): 4,053 to 4,132 s each on 4 vCPUs (AMD EPYC).", "a learned potential's quench of 6 small cells in LAMMPS (82 atoms): 306 s on 4 vCPUs (AMD EPYC).", "r²SCAN relaxation, 6 runs (82 atoms): 29 to 74 s each on 16 vCPUs (AMD EPYC, Intel Xeon).", "r²SCAN single point, 6 runs (82 atoms): 5 to 11 s each on 16 vCPUs (AMD EPYC, Intel Xeon).", "HSE06 single point, 6 runs (82 atoms): 17 to 32 s each on 16 vCPUs (AMD EPYC)."]}